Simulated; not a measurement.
{"material": "amorphous Ga₄₅In₃₆Sn₁₁Zn₈ oxide", "nominal_atomic_percent": {"Ga": 17.89, "In": 14.31, "O": 60.24, "Sn": 4.37, "Zn": 3.18}, "how_its_cells_were_made": "The learned potential PET-MAD-S 1.6 cooled 6 melts of about 99 atoms (starting temperature 3200 to 4000 K) at 69 to 87 K/ps, with its pressure corrected to DFT's, to 45% of their starting temperature, and then to 300 K in a few ps. VASP, in r²SCAN+rVV10 without spin, then relaxed each glass's atoms and volume at 0 K. Springs kept the hot anions from pairing. So fast a quench leaves more disorder than a real glass has, and the composition may really crystallise or unmix.", "cell": "Number 4 of 6. One cell's values scatter about the glass's.", "atoms_in_the_cell": {"Ga": 18, "In": 14, "O": 60, "Sn": 4, "Zn": 4}, "structure": {"method": "A learned potential's quench, last relaxed in r²SCAN+rVV10 by our DFT code.", "cubic_cell_side_angstrom": 10.812, "positions_angstrom": {"Ga": [[0.82, 0.82, 3.3], [3.94, 10.3, 4.05], [2.4, 9.71, 0.86], [3.42, 1.67, 1.75], [7.97, 5.03, 9.16], [3.64, 4.42, 3.22], [5.87, 2.73, 8.44], [9.24, 5.24, 6.3], [7.33, 9.34, 9.93], [4.25, 2.33, 5.47], [7.68, 7.1, 3.57], [9.32, 6.99, 0.44], [9.07, 2.31, 5.47], [8.76, 1.68, 2.49], [7.59, 1.61, 10.39], [5.49, 6.47, 1.96], [5.39, 6.86, 9.31], [1.13, 3.39, 4.81]], "In": [[8.76, 0.41, 7.72], [5.43, 9.65, 1.34], [10.31, 8.12, 8.67], [1.26, 6.45, 6.4], [5.54, 10.4, 7.27], [3.01, 1.22, 9.59], [6.89, 4.38, 4.53], [10.65, 6.0, 3.46], [10.28, 9.02, 2.88], [2.89, 8.89, 8.73], [0.06, 0.82, 0.04], [7.58, 7.79, 6.65], [4.61, 7.36, 5.8], [0.75, 3.67, 1.17]], "O": [[8.43, 8.57, 4.56], [0.12, 4.79, 5.48], [3.84, 10.65, 8.32], [1.37, 8.16, 7.56], [2.21, 4.96, 0.38], [2.03, 2.06, 0.61], [8.09, 0.67, 5.69], [0.48, 10.14, 4.28], [8.63, 10.67, 2.82], [2.12, 2.73, 8.48], [10.12, 9.75, 7.4], [1.57, 10.47, 9.92], [1.81, 4.11, 3.24], [6.14, 9.18, 5.7], [3.88, 0.24, 0.64], [9.07, 0.65, 9.8], [8.77, 5.8, 4.48], [7.37, 9.42, 8.07], [6.87, 5.39, 2.67], [6.43, 6.5, 5.26], [8.02, 3.81, 6.19], [1.32, 5.04, 7.93], [2.87, 8.21, 10.68], [4.88, 3.24, 7.02], [10.56, 1.78, 2.0], [4.51, 0.57, 5.56], [3.24, 5.78, 6.05], [6.69, 1.13, 8.2], [0.76, 10.25, 1.63], [5.22, 5.86, 0.26], [6.76, 10.81, 0.1], [5.84, 8.35, 10.42], [10.0, 2.12, 7.18], [8.17, 2.73, 3.85], [4.61, 7.92, 7.89], [7.85, 2.5, 1.15], [5.67, 10.69, 3.23], [8.14, 5.68, 0.03], [6.31, 8.01, 2.52], [1.05, 7.35, 2.23], [10.57, 2.9, 10.24], [2.58, 3.05, 5.84], [4.16, 5.26, 8.9], [3.97, 6.2, 3.01], [4.91, 3.58, 4.3], [3.49, 9.25, 2.39], [9.49, 4.75, 8.18], [8.94, 8.57, 10.29], [9.13, 7.42, 2.24], [6.91, 6.33, 8.34], [4.61, 2.62, 9.84], [7.23, 3.35, 9.48], [10.04, 4.78, 1.92], [9.48, 7.02, 6.96], [4.21, 3.37, 1.73], [3.35, 8.75, 4.94], [2.75, 1.05, 3.37], [10.81, 2.02, 4.58], [0.66, 7.51, 4.76], [0.03, 6.83, 10.22]], "Sn": [[7.31, 10.22, 4.31], [4.0, 4.32, 10.72], [0.16, 3.41, 8.4], [3.14, 4.27, 7.47]], "Zn": [[8.15, 4.39, 1.48], [0.35, 9.22, 5.92], [1.66, 6.8, 0.43], [2.54, 7.76, 3.4]]}}, "density": {"method": "The volume that VASP's r²SCAN+rVV10 gave after the learned potential's quench.", "known_error": "It was 4% from the measured density (root mean square) in 45 oxide glasses and dense films.", "g_per_cm3": 5.99}, "thermal_conductivity": {"method": "Calculated by the harmonic theory of Allen and Feldman, in r²SCAN+rVV10 without spin, by our plane-wave PAW DFT code. That relaxed the cell's atoms again at its volume, to 0.003 eV/Å, and found its force constants by perturbation theory, at 500 eV and Γ. They were interpolated to 4×4×4 wavevectors, with the long-ranged forces of the Born charges. A mode's diffusivity sums its couplings to the others by the heat flux, and we gave that sum's delta function a Gaussian's standard deviation of 1 meV, which is four spacings of the lower half of the modes. The modes have Bose–Einstein statistics, and the structure is frozen at every temperature. Anharmonicity, the long free paths of sound waves, any electrons' heat and a film's interfaces are left out.", "known_error": "It usually reads low, and it failed its check on films. For about 55 bulk oxide glasses at room temperature, it gave a median 0.8 of the measured value, and 0.65 to 1.1 for eight in ten. About a quarter of those were measured as diffusivities, which we multiplied by our own heat capacities. For 19 oxide and nitride films the median was 0.8 too, but that range was 0.5 to 1.6, and it predicted the changes between one laboratory's films no better than assuming none. In–Zn and In–Ga–Zn oxides read 0.45 to 0.75, and no oxide of Hf or Zr could be checked. Other temperatures are nearly unchecked, and the cold values can be much lower still, as Si₃N₄'s was at 100 K.", "at_300_k_w_per_m_k": 0.754, "along_x_y_and_z_at_300_k_w_per_m_k": [0.692, 0.767, 0.805], "by_temperature_w_per_m_k": {"100 K": 0.435, "150 K": 0.565, "200 K": 0.652, "250 K": 0.712, "300 K": 0.754, "400 K": 0.806, "500 K": 0.834, "600 K": 0.851}}, "dielectric_response": {"method": "Perturbation theory in r²SCAN+rVV10 by our DFT code, on a shifted 2×2×2 mesh, with the ions' part from the harmonic modes at Γ. One soft mode can dominate that part in a cell.", "known_error": "These weren't themselves checked against measurements. In 356 oxide cells both constants were a median 2% above those of a method in VASP, whose static constant erred by about 25% against measured oxides. That one was 1.6 to 1.8 times too high for five of nine films with much La or Zr, and only 0.4 to 0.6 of the four highest measured constants, those of Nb₂O₅, SrTa₂O₆, LaLuO₃ and a bismuth borate.", "electronic_dielectric_constant": 3.99, "static_dielectric_constant": 13.0, "mean_born_charges_e": {"Ga": 2.95, "In": 3.26, "O": -2.05, "Sn": 3.87, "Zn": 2.17}}, "run_times": ["r²SCAN+rVV10 relaxation, perturbation theory with a field and Allen–Feldman sums in our DFT code (100 atoms): 593 s on 16 vCPUs (AMD EPYC)."]}